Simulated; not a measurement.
{"formula": "CdZnSe2", "space_group": "Cm", "property": "dielectric response", "method": {"name": "r²SCAN perturbation theory for the field, and r²SCAN+rVV10 finite displacements for the vibrations, at 0 K", "program": "dft", "known_error": "In our tests against measurements, in r²SCAN, electronic permittivities of main-group and closed-shell compounds were typically 4% too high (65 crystals), and static ones under 20 were 4% off (85, mostly measured at room temperature)."}, "notes": ["In our tests on crystals that have gaps under 1.5 eV and no Pb or Bi, the electronic permittivity was up to 40% off.", "The indices and the reflectance, at normal incidence, hold well below the gap and above the vibrations, and the polarisability is by Clausius and Mossotti's relation. A single permittivity is a mean over directions, and the single index and the reflectance follow from the mean electronic permittivity. The principal indices are listed lowest first, and the birefringence is their spread.", "Tensors have x along a and y in the plane of a and b, and a Born tensor is that of the atom at its site's listed position, with a row for each direction of the field. An element's sites are numbered in the structure's order.", "The listed frequencies are harmonic, at Γ and transverse, with each degenerate set given once. Stability away from Γ wasn't calculated.", "The static permittivity is for a cell that keeps its shape, so it leaves out any part from a piezoelectric strain.", "The remaining notes are on the crystal's structure and ground state.", "The gap in r²SCAN+rVV10 is typically 20 to 30% too narrow, by our tests."], "caution": "Some of these results are doubtful; see the notes after them.", "structure": {"cell": {"a": 13.726, "b": 4.123, "c": 7.23, "beta": 99.62}, "sites": [["Cd", "2a", 0, 0, 0], ["Cd", "2a", 0.2438, 0, 0.7335], ["Zn", "2a", 0.4926, 0, 0.484], ["Zn", "2a", 0.7485, 0, 0.2447], ["Se", "2a", 0.1949, 0, 0.0709], ["Se", "2a", 0.4381, 0, 0.7878], ["Se", "2a", 0.6731, 0, 0.5285], ["Se", "2a", 0.9295, 0, 0.3179]], "relaxed_in": "r²SCAN+rVV10", "starting_structure": "a calculated one from the Alexandria database"}, "values": {"static_permittivity": 9.74, "electronic_permittivity": 6.5, "ionic_permittivity": 3.24, "refractive_index": 2.55, "principal_refractive_indices": [2.544, 2.545, 2.562], "birefringence": 0.018, "reflectance_below_the_gap": 0.191, "electronic_polarisability_Å3_per_formula_unit": 15.6, "static_permittivity_tensor": [[9.68, 0, -0.04], [0, 9.84, 0], [-0.04, 0, 9.7]], "electronic_permittivity_tensor": [[6.47, 0, -0.01], [0, 6.48, 0], [-0.01, 0, 6.56]], "born_charges_e": [{"site": "Cd1", "mean": 2.2, "tensor": [[2.18, 0, 0.06], [0, 2.12, 0], [0.01, 0, 2.29]]}, {"site": "Cd2", "mean": 2.21, "tensor": [[2.19, 0, 0], [0, 2.11, 0], [0.08, 0, 2.32]]}, {"site": "Zn1", "mean": 2.1, "tensor": [[2.11, 0, -0.08], [0, 2.15, 0], [-0.02, 0, 2.04]]}, {"site": "Zn2", "mean": 2.09, "tensor": [[2.11, 0, 0.01], [0, 2.18, 0], [-0.09, 0, 1.98]]}, {"site": "Se1", "mean": -2.15, "tensor": [[-2.03, 0, -0.01], [0, -2.27, 0], [-0.06, 0, -2.14]]}, {"site": "Se2", "mean": -2.16, "tensor": [[-2.11, 0, 0.01], [0, -2.03, 0], [0.06, 0, -2.33]]}, {"site": "Se3", "mean": -2.15, "tensor": [[-2.28, 0, 0.04], [0, -2.02, 0], [0.07, 0, -2.15]]}, {"site": "Se4", "mean": -2.14, "tensor": [[-2.18, 0, -0.03], [0, -2.25, 0], [-0.04, 0, -2.01]]}], "infrared_active_frequencies_cm-1": [35, 40, 50, 58, 67, 70, 135, 143, 155, 177, 180, 180, 182, 185, 196, 198, 201, 201, 208, 214, 218], "permittivity_that_each_adds": [0.0, 0.0, 0.03, 0.0, 0.01, 0.03, 0.07, 0.03, 0.01, 0.71, 0.26, 0.0, 0.66, 0.35, 0.14, 0.29, 0.32, 0.08, 0.02, 0.06, 0.17], "other_optical_frequencies_cm-1": [], "highest_polar_longitudinal_frequency_cm-1": 239}, "ground_state": {"method": "r²SCAN+rVV10", "program": "dft", "energy_above_hull_meV_per_atom": 10, "magnetic_order": "none"}, "notes_on_the_results": {"notes": ["The least direct gap is only 1.31 eV in r²SCAN, whose gaps are usually too narrow, so the electronic permittivity and the figures that follow from it may be too large. In our tests r²SCAN's ε∞ was 7% above measurement in GaAs, but 29% in Cu₂O, whose band edge has d states.", "Of the 3.24 that the ions add to the mean permittivity, 0.71 comes from the vibration at 177 cm⁻¹ (kinetic energy 63% Se and 33% Cd), 0.66 from that at 182 cm⁻¹ (68% Se, 21% Cd and 11% Zn) and 0.35 from that at 185 cm⁻¹ (70% Se and 29% Cd). The polar vibrations' mean frequency, weighted by what each adds and taken over inverse squares, is 185 cm⁻¹. That leaves out those under 135 cm⁻¹, which together add only 0.07.", "The lowest optical vibration's kinetic energy is 63% Cd and 34% Se, and the highest one's 62% Se and 37% Zn.", "The remaining notes are on the crystal's structure and ground state.", "Another structure of this formula, one built by analogy in space group I-42d, lies 5 meV per atom below the crystal."]}, "run_times": {"this_property": ["r²SCAN+rVV10 finite-difference Γ-point phonons with their ground state (8 atoms, 128 k-points): 2.1 min on 16 vCPUs (AMD EPYC).", "r²SCAN DFPT permittivity and Born charges with their ground state (8 atoms, 128 k-points, 363-point k-mesh for the density and further k-points of its own for the field's response): 1.7 min on 16 vCPUs (AMD EPYC).", "Together these used 61 vCPU-minutes."]}}